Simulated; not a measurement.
{"formula": "SiC", "space_group": "P3m1", "property": "point defect", "of": {"defect": "interstitial Li"}, "method": {"name": "r²SCAN supercell at one k-point, searched from several starting structures in PBEsol, corrected for its size, and set against HSE06's band edges", "program": "VASP 6.6.1, with our DFT code for the band edges and the permittivity, and pydefect 0.10.1 for the correction", "known_error": "This sort of defect wasn't checked systematically, but donors' levels deeper than 0.1 eV were 0.4 eV from measured ones on average, and anion vacancies' 0.6 eV; formation energies were 0.5 eV off for Schottky and Frenkel pairs, nearly all in halides, and a like calculation of neutral oxygen vacancies was 0.8 eV off."}, "notes": ["Charges from +1 to −1 were calculated, in a supercell of 180 atoms whose images lie 9.2 Å apart. There, at one mean-value k-point, away from Γ, VASP relaxed nine defect structures with PBEsol, and then, with r²SCAN, the best at each charge that the defect held. A relaxation stops, often at its first step in the second functional, once it is predicted to gain under 4 meV more in the first or 8 meV in the second, and that gain is counted. One that runs out of steps may have up to 50 meV left. The size correction (after Kumagai and Oba) uses a static permittivity of 9.8 to 10.3 by axis.", "Only its likeliest places were calculated, so a lower one may have been missed. Only the nearest neighbours are listed, so longer bonds may be left out. HSE06 often makes so wide a gap too narrow, by a few tenths of an eV or, in the widest, by over 2 eV, so levels may lie further from one edge or both than is given, and one just inside the true gap may be missed. The edges' error also passes into the formation energies of charged states, and of those with a shallow or localised carrier.", "The remaining notes are on the crystal's structure and ground state.", "The gap in r²SCAN is typically 20 to 30% too narrow, by our tests."], "caution": "Some of these results are doubtful; see the notes after them.", "values": {"host_band_gap_eV": 2.9, "stable_charges": [1, 0], "transition_levels": [{"charges": "+1/0", "above_valence_band_eV": 2.84, "below_conduction_band_eV": 0.06, "kind": "shallow donor"}], "formation_energy_with_fermi_level_at_valence_band_top_eV": {"+1": -0.13, "0": 2.71}, "formation_energy_with_fermi_level_in_mid_gap_eV": 1.32, "growth_for_these_energies": {"favours_the_defect": "most", "chemical_potentials_from_elements_at_0_K_eV": {"Li": -0.17}, "in_equilibrium_with": ["solid Li₄C₃ from OQMD", "solid Li₁₃Si₄ from the Materials Project"]}}, "structure": {"cell": {"a": 3.078, "c": 25.182}, "sites": [["Si", "1a", 0, 0, 0], ["Si", "1a", 0, 0, 0.2001], ["Si", "1a", 0, 0, 0.4001], ["Si", "1a", 0, 0, 0.6002], ["Si", "1b", "1/3", "2/3", 0.1001], ["Si", "1b", "1/3", "2/3", 0.5002], ["Si", "1b", "1/3", "2/3", 0.8001], ["Si", "1c", "2/3", "1/3", 0.3001], ["Si", "1c", "2/3", "1/3", 0.7], ["Si", "1c", "2/3", "1/3", 0.9001], ["C", "1a", 0, 0, 0.075], ["C", "1a", 0, 0, 0.275], ["C", "1a", 0, 0, 0.4751], ["C", "1a", 0, 0, 0.6752], ["C", "1b", "1/3", "2/3", 0.1753], ["C", "1b", "1/3", "2/3", 0.5754], ["C", "1b", "1/3", "2/3", 0.8753], ["C", "1c", "2/3", "1/3", 0.3753], ["C", "1c", "2/3", "1/3", 0.775], ["C", "1c", "2/3", "1/3", 0.9751]], "relaxed_in": "r²SCAN", "starting_structure": "a measured one from the Crystallography Open Database"}, "ground_state": {"method": "r²SCAN", "program": "our DFT code", "energy_above_hull_meV_per_atom": 0, "magnetic_order": "none"}, "notes_on_the_results": {"notes": ["Aligned by the mean electrostatic potential, HSE06's valence-band top lies 0.49 eV below r²SCAN's, and its conduction-band bottom 0.03 eV above r²SCAN's, whose gap is 2.38 eV with the supercell's settings. Unless it is said below, a deep level stays put while those edges move, so its depth changes by that edge's shift.", "The level (+1/0) is shallow: no deeper state of its electron was found by a search that began in PBEsol, and a hydrogen-like model with a calculated band mass of 0.47 free-electron masses binds it by roughly 0.065 eV.", "At a charge of +1, it has 4 C at 1.89 Å and 6 Si at 2.26 Å.", "From its element at 0 K, whatever else that would form, it costs 0.17 eV less.", "With the Fermi level at the valence-band top, the formation energy is 7.67 eV at a charge of −1. By these runs that charge is never stable, and in a larger cell the defect may not keep it.", "With the Fermi level less than 0.13 eV above the valence-band top its energy is below zero, so it would form until it had pushed the Fermi level back.", "The remaining notes are on the crystal's structure and ground state.", "Another structure of this formula is level with the crystal within the error of its estimate. The estimate rests on a stored DFT result in VASP's r²SCAN, shifted by a fit to the scale of our DFT code's r²SCAN. Only the shift depends on a structure that a learned potential relaxed."]}, "run_times": {"this_property": ["Our DFT code, r²SCAN single point (20 atoms, 64 k-points): 9 s on 4 vCPUs (AMD EPYC 7R13).", "Our DFT code, HSE06 single point (20 atoms, 64 k-points): 28 s on 16 vCPUs (AMD EPYC).", "Our DFT code, r²SCAN single point with band energies (20 atoms, 144 k-points, bands at 4 k-points): 10 s on 4 vCPUs (Intel Xeon 6975P-C).", "Our DFT code, r²SCAN DFPT Γ-point phonons, permittivity and Born charges with their ground state (20 atoms, 64 k-points, further k-points of its own for the field's response): 5 s on one H100 GPU.", "pydefect, finite-size charge corrections, 9 runs: 3 to 4 s each on 4 vCPUs (AMD EPYC), summing to 34 s.", "Its runs, timed or not, include those on the perfect crystal, and any on an element, but not those behind its hull of competing phases."]}}